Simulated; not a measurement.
{"formula": "Sc6Rh7Al16", "space_group": "Fm-3m", "property": "a calculation that gave no result", "of": {"calculation": "a search for hops in a learned potential", "settings": {"ion": "Al", "by": "vacancy"}}, "method": {"name": "a search for hops in a learned potential, for the crystal as relaxed in r²SCAN", "program": "UPET 0.3.1, and the DFT code"}, "structure": {"cell": {"a": 12.3}, "sites": [["Sc", "24e", 0.2949, 0, 0], ["Rh", "4a", 0, 0, 0], ["Rh", "24d", 0, 0.25, 0.25], ["Al", "32f", 0.1197, 0.1197, 0.1197], ["Al", "32f", 0.3327, 0.3327, 0.3327]], "relaxed_in": "r²SCAN", "starting_structure": "a calculated one from the Materials Project"}, "ground_state": {"method": "r²SCAN", "program": "dft", "energy_above_hull_meV_per_atom": 4, "magnetic_order": "none"}, "notes_on_the_results": {"notes": ["No barrier is given for Al by vacancies, since the lowest path that was found between Al's own sites needs a hop of 2.95 Å, while Rh's lie 2.51 Å from them, so that a cycle of jumps through those, which isn't tried, may be lower. So DFT had no sound path to calculate. The search ran in the learned potential PET-MAD, in a supercell of 116 atoms that repeats every 12.3 Å, with the crystal's lattice held. The vacancy and its saddles were then relaxed again in a cell of 232 atoms (17.4 Å), whose energies are given. The vacancy is lowest at Al2. It is 0.20 eV higher at Al1. Energies are counted from the vacancy's lowest form. The vacancy's lowest hops are one from Al2 to Al1, of 2.75 Å, with its saddle at 1.30 eV; one from Al1 to Al1, of 2.95 Å along ⟨100⟩, at 1.37 eV; one from Al2 to Al2, of 2.88 Å along ⟨110⟩, at 1.67 eV. Of 5 candidate hops, 3 were followed to a saddle. As the potential relaxes them, without DFT, the hops that it followed to a saddle cross the crystal in all three directions at 1.37 eV, which fails a check and may be far off. That figure doesn't count as a value. Every barrier, place, length and energy here, but the perfect crystal's, comes from structures that the learned potential relaxed and DFT didn't. Within one search, any second potential only recalculates the energies, with no atom moved, and its figures aren't given here."]}, "run_times": {"this_calculation": ["The learned potential PET-MAD, relaxations and nudged elastic bands for a vacancy's hops, then single points of the smaller cell in PET-OMat (115 atoms, at least 3 paths, minima and saddles relaxed again with 231 atoms): 6.3 min on 16 vCPUs (AMD EPYC)."]}}